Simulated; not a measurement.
{"formula": "CsNaHfF6", "space_group": "P-31c", "property": "band gap under pressure", "method": {"name": "r²SCAN, from cells of slightly less and more volume with the shape and atoms relaxed, at 0 K", "program": "dft", "known_error": "In our tests of r²SCAN on nine mostly stiff crystals without moments, the gap's dE/d ln V was on average 1.0 eV from the measured one and its dE/dP 7 meV per GPa, though a soft crystal's error per GPa can be many times that."}, "notes": ["The slopes leave out spin–orbit coupling, which can change them.", "The remaining notes are on the crystal's structure and ground state.", "The gap of a halide in r²SCAN is typically 25 to 35% too narrow, by our tests."], "structure": {"cell": {"a": 5.867, "c": 12.526}, "sites": [["Cs", "2b", 0, 0, 0], ["Na", "2c", "1/3", "2/3", 0.25], ["Hf", "2d", "2/3", "1/3", 0.25], ["F", "12i", 0.0364, 0.4049, 0.6588]], "relaxed_in": "r²SCAN", "starting_structure": "a calculated one from the Alexandria database"}, "values": {"gap_slope_with_pressure_meV_per_GPa": 84.9, "gap_slope_with_log_volume_eV": -1.68, "least_direct_gap_slope_with_log_volume_eV": -1.68, "hydrostatic_bulk_modulus_GPa": 19.8}, "ground_state": {"method": "r²SCAN", "program": "dft", "energy_above_hull_meV_per_atom": 29, "band_gap_eV": 7.76, "band_gap_with_spin_orbit_eV": 7.74, "magnetic_order": "none"}, "notes_on_the_results": {"notes": ["With 2% less and more volume (steps of 0.02 in ln V), and the shape and atoms relaxed, the pressure changes by +0.42 and −0.37 GPa, which is a bulk modulus of 19.8 GPa. Each 1% of volume changes a by 0.21% and c by 0.58%.", "The r²SCAN gap changes by +32 meV when squeezed and by −36 meV when stretched, so dE/d ln V is −1.68 eV and dE/dP is 84.9 meV per GPa.", "The gap stays direct, so the least direct gap has nearly the same slope."]}, "run_times": {"this_property": ["r²SCAN relaxation in a fixed cell, 7 runs (18 atoms, 147 k-points): from 6 s to 15 s (both of those: 3 steps) on 16 vCPUs, summing to 71 s.", "r²SCAN single point with band energies (18 atoms, 32 k-points, bands at 30 k-points): 10 s on 4 vCPUs (AMD EPYC).", "r²SCAN single point with band energies, 2 runs (18 atoms, 32 k-points, bands at 30 k-points): 3 to 14 s each on 16 vCPUs.", "Together these used 24 vCPU-minutes."]}}